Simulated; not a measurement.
{"material": "Pd₃B on AlN(10-10)", "family": "contacts to nitride semiconductors", "design": {"semiconductor": "AlN", "face": "(10-10)", "contact": "Pd3B"}, "name": "Pd₃B on AlN(10-10)", "semiconductor": "AlN", "semiconductor_face": "(10-10)", "contact": "Pd3B", "contact_structure": "relaxed from COD 1511295", "contact_space_group": "Pnma", "spin": "none, so any magnetic order is left out", "terminating_element": null, "segregated_element": null, "method": "Periodic cells of alternating semiconductor and contact, each with two interfaces and its own orientation of the contact, which takes the strain. The learned potential PET-MAD chose each cell's endings and arrangement. Our DFT code then relaxed all but the semiconductor's middle in r²SCAN (PAW, 480 eV). A barrier joins r²SCAN's Fermi level to the bulk's HSE06 band edges through the electrostatic potential in that middle, with spin–orbit coupling in the valence edge. It and the interface energy are means of the cell's two interfaces. The interface energy is against the bulk semiconductor and the strained contact, whose strain energy is the learned potential's, at the chemical potentials given, which are in the middle of any range that is left free, and against the pure element for any added atoms. That with no reservoir has each cell at the potentials that favour it least, of those that the two crystals allow. A relaxation has settled once its forces are under 0.12 eV/Å and the next step promises under 0.03 eV, or once they are under 0.35 eV/Å and two steps have gained under 0.03 eV.", "check_against_measurements": {"summary": "This method failed its comparison with measurements on such contacts. Against published electron barriers of 13 contacts on GaN and AlN, it was 1.16 eV off (root mean square), though studies of n-type and p-type layers differ by more than that among themselves. Within one study, the difference between two contacts was 1.00 eV off, which is worse than the 0.42 eV of predicting none. AlGaN₂, BN, most compounds and interface energies are unchecked. That comparison came before the search was made to favour stoichiometric faces, and a rerun of most of its cases was still worse than predicting none. The calculated gaps of GaN and AlN are 3.15 and 5.61 eV, against a measured 3.43 (Liu et al., MRS Proceedings) and 6.02 (Physical Review B 82, 075208, 2010). So these values are this method's, and aren't known to be a real contact's.", "properties": {}}, "notes": ["with one cell, the barrier is that of the arrangement found, and another search could give a different one", "every interface is clean and at 0 K; the search lets the outer 3 to 4 Å of each crystal mix, which for a reactive metal can take up most or all of the contact, as that may be only 11 Å thick", "the search is short and can miss the lowest arrangement, and the barriers have no image lowering or band bending", "the k-mesh is shifted to leave out the zone's centre, so states at a band's very edge aren't sampled; a negative barrier means that the Fermi level lies in the band, and its size is rough", "VASP supplied the band edges' small steps from the k-mesh to the true extrema, and the spin–orbit shift", "in choosing the cells, any more or less N than a stoichiometric face has was priced at whichever end of the semiconductor's range of chemical potentials favours it least"], "electron_barrier_eV": 3.08, "hole_barrier_eV": 2.53, "hse06_band_gap_eV": 5.61, "interface_energy_J_per_m2": 1.96, "interface_energy_with_no_reservoir_J_per_m2": 2.03, "values_are": "means over the cells", "cells_without_a_result": 0, "barrier_standard_error_eV": 0.27, "barrier_standard_error_is": "from the 0.27 eV by which such a contact's cells usually scatter", "chemical_potentials_against_the_elements_eV": {"Al": -1.63, "N": -1.63, "Pd": -0.18, "B": -0.55}, "cells": [{"contact_face": "(110)", "contact_strains_percent": [2.4, -0.9], "area_angstrom2": 46.3, "formula": "Al54B14N54Pd40", "electron_barrier_eV": 3.08, "hole_barrier_eV": 2.53, "interface_energy_J_per_m2": 1.96, "k_mesh": [6, 4, 1], "largest_force_eV_per_angstrom": 0.071, "relaxation_settled": true, "thickest_mixed_layer_angstrom": 0.0, "contact_atoms": 54, "contact_atoms_over_3.6_angstrom_from_the_semiconductors": 38, "structure_from_the_learned_potential": {"lattice_angstrom": [[0.0, 4.974, 0.0], [-9.318, 0.0, 0.0], [-2.898, 0.001, 39.638]], "species": ["Pd", "Pd", "Pd", "Pd", "B", "Pd", "B", "Pd", "Pd", "Pd", "Pd", "Pd", "B", "Al", "N", "Al", "Al", "N", "N", "N", "Al", "N", "N", "Al", "Al", "Al", "N", "Al", "Al", "N", "N", "N", "N", "N", "Al", "Al", "Al", "Al", "N", "Al", "N", "Al", "N", "Al", "N", "Al", "N", "Al", "N", "Al", "N", "Al", "N", "Al", "N", "Al", "N", "Al", "N", "Al", "N", "Al", "N", "Al", "N", "Al", "N", "Al", "N", "Al", "N", "Al", "N", "Al", "N", "Al", "N", "Al", "N", "Al", "N", "Al", "N", "Al", "N", "Al", "N", "Al", "N", "Al", "N", "Al", "N", "Al", "N", "Al", "N", "Al", "Al", "Al", "N", "N", "N", "N", "N", "Al", "Al", "N", "Al", "Al", "Al", "N", "N", "Al", "N", "N", "N", "Al", "Al", "N", "Al", "B", "Pd", "Pd", "Pd", "Pd", "Pd", "B", "Pd", "B", "Pd", "Pd", "Pd", "Pd", "B", "Pd", "Pd", "B", "Pd", "Pd", "Pd", "Pd", "B", "Pd", "Pd", "B", "Pd", "Pd", "Pd", "Pd", "B", "Pd", "Pd", "B", "Pd", "Pd", "Pd", "Pd", "B", "Pd", "Pd", "B"], "cartesian_positions_angstrom": [[-6.227, 1.549, -15.561], [-3.299, 1.504, -15.432], [-4.722, 3.961, -15.434], [-1.831, 4.062, -15.325], [-6.782, 4.488, -14.866], [-8.665, 3.295, -14.47], [-3.054, 4.998, -13.87], [-1.21, 1.261, -13.64], [-7.775, 0.827, -13.289], [-4.876, 0.792, -13.229], [-6.2, 3.281, -13.224], [-3.279, 3.104, -13.145], [-9.174, 2.532, -12.586], [-9.292, 0.06, -11.327], [-9.296, 3.101, -11.286], [-3.136, 4.981, -11.206], [-6.23, 4.977, -11.139], [-6.226, 3.139, -11.056], [-3.107, 3.144, -11.046], [-1.529, 0.604, -10.401], [-1.563, 2.493, -10.336], [-7.805, 0.615, -10.308], [-4.663, 0.633, -10.307], [-4.668, 2.517, -10.293], [-7.74, 2.497, -10.283], [-1.545, 4.978, -8.543], [-1.532, 3.078, -8.548], [-4.658, 4.977, -8.497], [-7.779, 4.976, -8.492], [-7.783, 3.084, -8.508], [-4.661, 3.087, -8.489], [-3.09, 0.6, -7.642], [-0.013, 0.598, -7.627], [-6.22, 0.6, -7.626], [-3.098, 2.501, -7.625], [-6.214, 2.499, -7.608], [-0.006, 2.493, -7.609], [-6.212, 0.013, -5.82], [-6.215, 3.089, -5.825], [-3.102, 0.014, -5.829], [-3.101, 3.087, -5.835], [-0.003, 0.013, -5.821], [-0.002, 3.088, -5.828], [-7.765, 2.501, -4.931], [-7.765, 0.602, -4.931], [-4.659, 2.501, -4.931], [-4.659, 0.602, -4.931], [-1.553, 2.501, -4.931], [-1.553, 0.602, -4.931], [-4.659, 0.014, -3.138], [-4.659, 3.089, -3.138], [-1.553, 0.014, -3.138], [-1.553, 3.089, -3.138], [-7.765, 0.014, -3.138], [-7.765, 3.089, -3.138], [-6.212, 2.501, -2.242], [-6.212, 0.602, -2.242], [-3.106, 2.501, -2.242], [-3.106, 0.602, -2.242], [0.0, 2.501, -2.242], [0.0, 0.602, -2.242], [-3.106, 0.014, -0.448], [-3.106, 3.089, -0.448], [0.0, 0.014, -0.448], [0.0, 3.089, -0.448], [-6.212, 0.014, -0.448], [-6.212, 3.089, -0.448], [-4.659, 2.501, 0.448], [-4.659, 0.602, 0.448], [-1.553, 2.501, 0.448], [-1.553, 0.602, 0.448], [-7.765, 2.501, 0.448], [-7.765, 0.602, 0.448], [-1.553, 0.014, 2.242], [-1.553, 3.089, 2.242], [-7.765, 0.014, 2.242], [-7.765, 3.089, 2.242], [-4.659, 0.014, 2.242], [-4.659, 3.089, 2.242], [-3.106, 2.501, 3.138], [-3.106, 0.602, 3.138], [0.0, 2.501, 3.138], [0.0, 0.602, 3.138], [-6.212, 2.501, 3.138], [-6.212, 0.602, 3.138], [0.0, 0.014, 4.931], [0.0, 3.089, 4.931], [-6.212, 0.014, 4.931], [-6.212, 3.089, 4.931], [-3.106, 0.014, 4.931], [-3.106, 3.089, 4.931], [-1.557, 2.502, 5.829], [-1.558, 0.602, 5.835], [-7.764, 2.501, 5.82], [-7.762, 0.604, 5.825], [-4.655, 2.501, 5.821], [-4.658, 0.603, 5.828], [-4.652, 4.983, 7.608], [-7.763, 4.989, 7.609], [-1.561, 4.991, 7.625], [-4.646, 3.088, 7.627], [-7.757, 3.09, 7.626], [-1.568, 3.089, 7.642], [-9.316, 0.604, 8.489], [-6.194, 0.601, 8.508], [-6.196, 2.493, 8.492], [-0.001, 2.494, 8.498], [-3.127, 0.596, 8.548], [-3.113, 2.496, 8.543], [-6.236, 4.989, 10.283], [-9.308, 5.008, 10.294], [-6.17, 3.107, 10.308], [-9.315, 3.126, 10.308], [-3.094, 4.984, 10.336], [-3.13, 3.096, 10.401], [-1.552, 0.665, 11.046], [-7.75, 0.659, 11.055], [-7.747, 2.497, 11.138], [-1.524, 2.502, 11.208], [-4.681, 0.619, 11.287], [-4.684, 2.553, 11.327], [-4.8, 5.026, 12.586], [-1.385, 0.613, 13.142], [-7.778, 0.8, 13.22], [-9.1, 3.288, 13.227], [-6.206, 3.319, 13.287], [-3.453, 3.746, 13.637], [-1.595, 2.506, 13.876], [-5.31, 0.815, 14.47], [-7.187, 2.002, 14.867], [-2.827, 1.576, 15.323], [-9.254, 1.481, 15.43], [-1.359, 3.993, 15.428], [-7.751, 4.039, 15.56], [-3.373, 4.55, 15.82], [-5.076, 3.274, 15.94], [-6.988, 1.451, 16.9], [-8.81, 0.178, 17.14], [-4.395, 0.639, 17.43], [-1.518, 0.753, 17.657], [-2.904, 3.237, 17.617], [-0.025, 3.156, 17.792], [-4.917, 2.654, 18.021], [-6.668, 3.938, 18.208], [-8.598, 0.785, 19.177], [-1.072, 2.066, 19.376], [-5.949, 1.578, 19.626], [-3.095, 1.482, 19.834], [-4.458, 3.968, 19.799], [-1.607, 4.064, 20.01], [-6.478, 4.554, 20.262], [-8.276, 3.274, 20.461], [-0.889, 1.451, 21.43], [-2.636, 0.163, 21.615], [-7.532, 0.67, 21.845], [-4.652, 0.748, 22.014], [-6.036, 3.238, 21.976], [-3.162, 3.12, 22.205], [-8.06, 2.665, 22.496], [-0.572, 3.934, 22.739], [-2.483, 0.782, 23.695], [-4.181, 2.066, 23.815]]}, "structure_relaxed_in_r2scan": {"lattice_angstrom": [[0.0, 4.974, 0.0], [-9.318, 0.0, 0.0], [-2.93, 0.009, 39.637]], "species": ["Pd", "Pd", "Pd", "Pd", "B", "Pd", "B", "Pd", "Pd", "Pd", "Pd", "Pd", "B", "Al", "N", "Al", "Al", "N", "N", "N", "Al", "N", "N", "Al", "Al", "Al", "N", "Al", "Al", "N", "N", "N", "N", "N", "Al", "Al", "Al", "Al", "N", "Al", "N", "Al", "N", "Al", "N", "Al", "N", "Al", "N", "Al", "N", "Al", "N", "Al", "N", "Al", "N", "Al", "N", "Al", "N", "Al", "N", "Al", "N", "Al", "N", "Al", "N", "Al", "N", "Al", "N", "Al", "N", "Al", "N", "Al", "N", "Al", "N", "Al", "N", "Al", "N", "Al", "N", "Al", "N", "Al", "N", "Al", "N", "Al", "N", "Al", "N", "Al", "Al", "Al", "N", "N", "N", "N", "N", "Al", "Al", "N", "Al", "Al", "Al", "N", "N", "Al", "N", "N", "N", "Al", "Al", "N", "Al", "B", "Pd", "Pd", "Pd", "Pd", "Pd", "B", "Pd", "B", "Pd", "Pd", "Pd", "Pd", "B", "Pd", "Pd", "B", "Pd", "Pd", "Pd", "Pd", "B", "Pd", "Pd", "B", "Pd", "Pd", "Pd", "Pd", "B", "Pd", "Pd", "B", "Pd", "Pd", "Pd", "Pd", "B", "Pd", "Pd", "B"], "cartesian_positions_angstrom": [[-6.243, 1.539, -15.568], [-3.307, 1.486, -15.422], [-4.725, 3.936, -15.432], [-1.857, 4.047, -15.31], [-6.784, 4.472, -14.891], [-8.684, 3.297, -14.51], [-3.037, 5.037, -13.823], [-1.182, 1.273, -13.676], [-7.798, 0.837, -13.337], [-4.901, 0.816, -13.256], [-6.264, 3.309, -13.216], [-3.284, 3.13, -13.138], [-9.154, 2.542, -12.612], [-9.289, 0.081, -11.347], [-9.29, 3.112, -11.304], [-3.139, 5.001, -11.209], [-6.226, 5.003, -11.155], [-6.22, 3.163, -11.03], [-3.107, 3.164, -11.034], [-1.526, 0.613, -10.388], [-1.559, 2.501, -10.352], [-7.806, 0.629, -10.293], [-4.659, 0.648, -10.283], [-4.668, 2.53, -10.295], [-7.736, 2.508, -10.293], [-1.543, 4.984, -8.558], [-1.527, 3.084, -8.547], [-4.657, 4.984, -8.504], [-7.777, 4.984, -8.506], [-7.785, 3.092, -8.502], [-4.658, 3.096, -8.475], [-3.087, 0.602, -7.637], [-0.012, 0.601, -7.623], [-6.22, 0.605, -7.62], [-3.094, 2.505, -7.633], [-6.215, 2.506, -7.616], [-0.005, 2.496, -7.615], [-6.213, 0.014, -5.827], [-6.215, 3.09, -5.82], [-3.101, 0.015, -5.837], [-3.1, 3.088, -5.831], [-0.004, 0.013, -5.829], [-0.002, 3.088, -5.824], [-7.765, 2.501, -4.931], [-7.765, 0.602, -4.931], [-4.659, 2.501, -4.931], [-4.659, 0.602, -4.931], [-1.553, 2.501, -4.931], [-1.553, 0.602, -4.931], [-4.659, 0.014, -3.138], [-4.659, 3.089, -3.138], [-1.553, 0.014, -3.138], [-1.553, 3.089, -3.138], [-7.765, 0.014, -3.138], [-7.765, 3.089, -3.138], [-6.212, 2.501, -2.242], [-6.212, 0.602, -2.242], [-3.106, 2.501, -2.242], [-3.106, 0.602, -2.242], [0.0, 2.501, -2.242], [0.0, 0.602, -2.242], [-3.106, 0.014, -0.448], [-3.106, 3.089, -0.448], [0.0, 0.014, -0.448], [0.0, 3.089, -0.448], [-6.212, 0.014, -0.448], [-6.212, 3.089, -0.448], [-4.659, 2.501, 0.448], [-4.659, 0.602, 0.448], [-1.553, 2.501, 0.448], [-1.553, 0.602, 0.448], [-7.765, 2.501, 0.448], [-7.765, 0.602, 0.448], [-1.553, 0.014, 2.242], [-1.553, 3.089, 2.242], [-7.765, 0.014, 2.242], [-7.765, 3.089, 2.242], [-4.659, 0.014, 2.242], [-4.659, 3.089, 2.242], [-3.106, 2.501, 3.138], [-3.106, 0.602, 3.138], [0.0, 2.501, 3.138], [0.0, 0.602, 3.138], [-6.212, 2.501, 3.138], [-6.212, 0.602, 3.138], [0.0, 0.014, 4.931], [0.0, 3.089, 4.931], [-6.212, 0.014, 4.931], [-6.212, 3.089, 4.931], [-3.106, 0.014, 4.931], [-3.106, 3.089, 4.931], [-1.558, 2.501, 5.837], [-1.559, 0.601, 5.831], [-7.763, 2.5, 5.827], [-7.761, 0.604, 5.82], [-4.655, 2.5, 5.829], [-4.657, 0.602, 5.824], [-4.653, 4.984, 7.615], [-7.761, 4.993, 7.616], [-1.564, 4.992, 7.634], [-4.646, 3.088, 7.623], [-7.756, 3.092, 7.619], [-1.571, 3.09, 7.637], [-9.317, 0.611, 8.475], [-6.19, 0.606, 8.502], [-6.198, 2.498, 8.506], [-0.0, 2.499, 8.504], [-3.131, 0.599, 8.547], [-3.115, 2.498, 8.558], [-6.238, 4.996, 10.292], [-9.307, 5.018, 10.295], [-6.169, 3.117, 10.293], [-9.316, 3.136, 10.283], [-3.098, 4.989, 10.352], [-3.131, 3.101, 10.388], [-1.55, 0.679, 11.035], [-7.754, 0.678, 11.03], [-7.749, 2.517, 11.154], [-1.518, 2.516, 11.208], [-4.685, 0.627, 11.303], [-4.686, 2.569, 11.347], [-4.82, 5.032, 12.611], [-1.367, 0.65, 13.138], [-7.702, 0.827, 13.216], [-9.066, 3.308, 13.256], [-6.169, 3.329, 13.336], [-3.468, 3.766, 13.676], [-1.612, 2.557, 13.823], [-5.283, 0.816, 14.511], [-7.184, 1.99, 14.891], [-2.791, 1.568, 15.311], [-9.241, 1.456, 15.432], [-1.342, 3.98, 15.422], [-7.722, 4.032, 15.568], [-3.337, 4.549, 15.895], [-5.069, 3.269, 15.991], [-7.001, 1.455, 16.925], [-8.83, 0.164, 17.128], [-4.404, 0.648, 17.438], [-1.534, 0.74, 17.666], [-2.881, 3.217, 17.609], [0.01, 3.132, 17.784], [-4.907, 2.654, 18.069], [-6.669, 3.945, 18.226], [-8.619, 0.748, 19.175], [-1.092, 2.071, 19.357], [-5.981, 1.586, 19.648], [-3.118, 1.508, 19.853], [-4.459, 3.995, 19.785], [-1.596, 4.072, 19.989], [-6.485, 4.558, 20.28], [-8.275, 3.235, 20.462], [-0.908, 1.459, 21.411], [-2.669, 0.168, 21.568], [-7.586, 0.646, 21.853], [-4.696, 0.731, 22.028], [-6.043, 3.228, 21.971], [-3.173, 3.136, 22.199], [-8.064, 2.652, 22.51], [-0.577, 3.944, 22.712], [-2.508, 0.783, 23.646], [-4.241, 2.064, 23.741]]}}], "notes_on_the_results": {"notes": ["the search could add or remove atoms at the chemical potentials given, as if from a reservoir, and the interface energy includes what that gained; had the two crystals been their only source, with pure elements left over, the same cells would give 2.03 J/m², or less if those elements reacted in turn"]}, "run_times": ["structure search with the learned potential PET-MAD (162 atoms): 471 s on 16 vCPUs (Intel Xeon).", "r²SCAN relaxation in our DFT code (162 atoms): 404 s on 16 vCPUs (AMD EPYC).", "r²SCAN single point in our DFT code (162 atoms): 572 s on 16 vCPUs (AMD EPYC)."]}